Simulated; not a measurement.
{"formula": "AgSnF6", "space_group": "P-1", "property": "magnetic ground state among collinear orders", "method": {"name": "r²SCAN", "program": "dft", "known_error": "On insulators without a U in our tests, it told rightly whether a magnet has a net moment or is an antiferromagnet in 124 of 135, missed measured ordered moments by 0.4 μB on average, and gave an order to 9 of 22 that really have none."}, "notes": ["The moments are spins alone, and a site's is that within a sphere whose radius is about 0.4 of its atom's shortest bond.", "A label such as F1 counts that element's sites, in the structure's order.", "The values with spin–orbit coupling rest on a further run, with no atom moved and the spins started along c. All the others leave it out."], "caution": "Some of these results are doubtful; see the notes after them.", "structure": {"cell": {"a": 5.149, "b": 5.177, "c": 5.634, "alpha": 65.56, "beta": 88.91, "gamma": 60.87}, "sites": [["Ag", "1a", 0, 0, 0], ["Sn", "1f", 0.5, 0, 0.5], ["F", "2i", 0.1235, 0.1353, 0.2655], ["F", "2i", 0.2486, 0.1652, 0.7378], ["F", "2i", 0.4369, 0.4367, 0.2791]], "relaxed_in": "r²SCAN", "starting_structure": "a measured one from the Crystallography Open Database"}, "values": {"magnetic_order": "antiferromagnetic", "kind_of_order_is_decided_in_this_method": true, "net_moment_μB_per_formula_unit": 0.0, "site_moments_μB": {"Ag": [0.62, -0.62], "F1": [0.08, -0.08], "F2": [0.08, -0.08]}, "with_spin_orbit": {"sizes_of_spin_moments_μB": {"Ag": 0.61}}, "without_it_on_the_same_k_points": {"sizes_of_spin_moments_μB": {"Ag": 0.62}}, "list_of_orders": [{"order": "the ground state's order (spins opposed in none of the Ag–Ag pairs at 5.15 Å, all at 5.18 Å and all at 5.63 Å)", "energy_meV_per_magnetic_atom": -1.9}, {"order": "spins opposed in all of the Ag–Ag pairs at 5.15 Å, none at 5.18 Å and all at 5.63 Å", "energy_meV_per_magnetic_atom": -1.4}, {"order": "spins opposed in none of the Ag–Ag pairs at 5.15 Å, none at 5.18 Å and all at 5.63 Å", "energy_meV_per_magnetic_atom": -1.2}, {"order": "spins opposed in all of the Ag–Ag pairs at 5.15 Å, all at 5.18 Å and all at 5.63 Å", "energy_meV_per_magnetic_atom": -1.1}, {"order": "parallel spins", "energy_meV_per_magnetic_atom": 0}]}, "ground_state": {"method": "r²SCAN", "program": "dft", "energy_above_hull_meV_per_atom": 0}, "notes_on_the_results": {"notes": ["By their coarse meshes of k-points, the list's energies can be several meV off.", "Spins are parallel out to 5.15 Å, and opposed in all of the Ag–Ag pairs at 5.18 Å and in all at 5.23 Å. The spins form alternating (011) layers, 4.2 Å apart.", "This is the lowest state found from nine collinear starts. The list's distances and energies, per Ag, are from rougher runs with fewer k-points, on the structure relaxed from parallel spins. With the full k-points, and relaxed only where that promised a gain, this state lies 1.9 meV per Ag below parallel spins. The list leaves out further states, from +0.1 up.", "Without a U, the gap in r²SCAN of a compound with moments on an open d shell can be several times too narrow."]}}